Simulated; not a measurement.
{"formula": "AuI", "space_group": "P4_2/ncm", "property": "relaxed structure and ground state", "method": {"name": "optB88-vdW", "program": "VASP 6.6.1", "in_general": "The crystal is relaxed with density functional theory in VASP, a plane-wave PAW code, using optB88-vdW, a nonlocal van der Waals functional, with spin. DFT starts from a learned potential's guess (PET-MAD or PET-OMat) where that lies near the starting structure, and from the starting structure too where the guess goes far. A few collinear magnetic orders are tried wherever a moment survives, and the relaxation keeps the starting symmetry unless such an order lowers it. All this is at 0 K, for perfectly ordered crystals, without zero-point energy, spin–orbit coupling or a Hubbard U. VASP gives the energies, forces and stresses, and our own optimiser moves the atoms and the cell, with the stress corrected for the finite cutoff.", "caveats": ["Spin–orbit coupling, which is left out, may narrow this gap. In our tests on 207 iodides, pooled over methods from PBE and r²SCAN to hybrids and G₀W₀, it took 0.2 eV off the gap in the median, and up to 0.5."]}, "values": {"volume_Å3_per_atom": 33.07, "density_g_per_cm3": 8.13, "formation_energy_eV_per_atom": -0.029, "band_gap_eV": 1.41, "least_direct_gap_eV": 1.62, "magnetic_order": "none"}, "structure": {"origin_choice": 2, "cell": {"a": 4.349, "c": 13.989}, "sites": [["Au", "4c", 0, 0, 0.5], ["I", "4e", 0.25, 0.25, 0.1548]], "relaxed_in": "optB88-vdW", "starting_structure": "a measured one from the Crystallography Open Database", "before_relaxation": {"space_group": "P4_2/ncm", "origin_choice": 2, "cell": {"a": 4.35, "c": 13.73}, "sites": [["Au", "4c", 0, 0, 0.5], ["I", "4e", 0.25, 0.25, 0.153]]}}, "measured": ["Measured at an unlisted temperature: a = 4.350 Å and c = 13.730 Å (Wyckoff, Crystal Structures, volume 1, 1963; COD 9008986). The relaxed volume is 1.8% larger. In the measured cell, the relaxed fractional coordinates put every atom within 0.03 Å of its measured place."], "notes_on_the_results": {"notes": ["Relaxed AuI: space group P4_2/ncm, 8 atoms in the primitive cell, 33.07 Å³ per atom, 8.13 g/cm³", "Neighbours: Au has 2 I at 2.66 Å (180° apart) and 4 Au at 3.08 Å. I has 2 Au at 2.66 Å (71° apart).", "The strongest bonds, judged by their lengths, form layers, and the shortest contact between those is I–I at 4.07 Å.", "Formation energy: −0.029 eV per atom, from fcc Au (space group Fm-3m) and solid I₂ (space group Cmce).", "Magnetism: no moments survive from a start with parallel spins.", "Band gap (optB88-vdW): 1.41 eV, indirect, from Γ to a point near k = (0.47, 0, 0). The least direct gap is 1.62 eV, at Γ. Spin–orbit coupling, which is left out, may narrow this gap. In our tests on 207 iodides, pooled over methods from PBE and r²SCAN to hybrids and G₀W₀, it took 0.2 eV off the gap in the median, and up to 0.5. Here k is in the reciprocal axes of the conventional cell."]}, "run_times": {"this_calculation": ["VASP, optB88-vdW single point (8 atoms, 18 k-points, spin-polarised, light settings): 44 s on 16 vCPUs (Intel Xeon).", "The learned potential PET-OMat, finite-difference Hessian to precondition DFT's relaxation, 2 runs (8 atoms): 7 s each on 4 vCPUs (Intel Xeon).", "VASP, optB88-vdW relaxation, 2 runs (8 atoms): 2.4 min (18 k-points, 5 steps) and 3.2 min (100 k-points, 3 steps) on 16 vCPUs (AMD EPYC).", "VASP, optB88-vdW single point with band energies (8 atoms, 32 k-points, bands at 75 k-points): 2.7 min on 16 vCPUs (Intel Xeon).", "Together these used 2.4 vCPU-hours."]}}